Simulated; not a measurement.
{"formula": "Rb2TcI2Cl4", "space_group": "I4/mmm", "property": "refractive index and optical absorption", "method": {"name": "r²SCAN+rVV10 by independent particles, moved to HSE06's gap, without excitons, local fields, phonons or spin–orbit coupling", "program": "dft", "known_error": "We have no test on magnets, and in our tests on 54 other crystals with direct gaps over 1.2 eV, it missed the refractive index measured below the gap by 3% on average."}, "notes": ["In a magnet one shift for all transitions is crude, and those within an ion's own shell, which colour many such crystals, are missing. If p, d or f levels of I form a band edge, spin–orbit coupling mixes them, which can brighten a weak or forbidden transition, though not one that parity forbids.", "Spin–orbit coupling, which is left out, may change the gap and this spectrum.", "The onsets share the error of HSE06's gap. In our one test on a magnet of a 4d or 5d metal HSE06's gap was about 2 eV wider than the measured one, and in 44 magnetic insulators of 3d metals it missed by 0.7 eV on average.", "The remaining notes are on the crystal's structure and ground state.", "Without a U, the gap in r²SCAN+rVV10 of a compound with moments on an open d shell can be several times too narrow.", "With spin–orbit coupling a gap in r²SCAN+rVV10 is usually too narrow, so it needn't be nearer the real one than the gap without.", "r²SCAN+rVV10 can choose the wrong magnetic order, or give one to a crystal that really has none."], "values": {"refractive_index_at_long_wavelengths": 2.06, "electronic_permittivity": 4.24, "refractive_index_at_589_nm": 2.25, "refractive_index_at_589_nm_by_polarisation": {"across c": 2.12, "along c": 2.47}, "birefringence_at_long_wavelengths": 0.227, "birefringence_at_589_nm": 0.35, "abbe_number": null, "onset_of_direct_absorption_at_1_per_μm_eV": 2.73, "onset_above_band_gap_eV": 0.17, "onset_of_direct_absorption_at_10_per_μm_eV": 2.78, "direct_absorption_at_589_nm_per_μm": 0, "efficiency_of_an_ideal_solar_cell_0.5_μm_thick_by_direct_absorption_percent": 8.0}, "structure": {"cell": {"a": 7.489, "c": 10.109}, "sites": [["Rb", "4d", 0, 0.5, 0.25], ["Tc", "2a", 0, 0, 0], ["I", "4e", 0, 0, 0.2706], ["Cl", "8h", 0.2232, 0.2232, 0]], "relaxed_in": "r²SCAN+rVV10", "starting_structure": "a calculated one from the Alexandria database"}, "ground_state": {"method": "r²SCAN+rVV10", "program": "dft", "energy_above_hull_meV_per_atom": 22, "magnetic_order": "antiferromagnetic"}, "notes_on_the_results": {"notes": ["Every transition is moved up by 0.82 eV, which makes the least direct gap 2.61 eV, as in HSE06. The band gap in HSE06 is 2.56 eV, and without phonons nothing is absorbed between the two.", "The transition across r²SCAN+rVV10's least direct gap is forbidden or nearly so: its Kane energy 2|p|²/m is under 0.01 eV. The first transition at that point whose mean Kane energy is 1 eV or more lies 1.35 eV higher.", "The polarisations' onsets lie close together: their spread, from where one reaches 1 per μm to where all do, is 0.05 eV.", "Up to 10 eV, the mean ε₂, smoothed by 0.1 eV, has peaks of 4.1 at 2.9 eV, 4.2 at 4.3 eV, 2.3 at 7.4 eV and 4.1 at 9.7 eV.", "The mean index rises by 0.2868 from 656 to 486 nm, for an Abbe number of 4.4, which doesn't count, since the crystal absorbs at or near those wavelengths.", "Sunlight (AM1.5G) offers 5.6 mA/cm² above the band gap of 2.56 eV, of which a film 500 nm thick on a mirror, with no reflection at its front, absorbs 3.8 by direct transitions. With only the radiative loss of a perfect absorber with that gap, a film's efficiency would be 8.0%."]}, "run_times": {"this_property": ["HSE06 single point with band energies (18 atoms, 18 k-points, bands at 7 k-points, spin-polarised): 32 s on 16 vCPUs (AMD EPYC).", "r²SCAN+rVV10 single point with independent-particle optics (18 atoms, 64 k-points, 204 bands, k·p interpolation between the k-points, spin-polarised): 33 s on 16 vCPUs (AMD EPYC).", "r²SCAN+rVV10 single point with independent-particle optics (18 atoms, 64 k-points, 1 k-point for the optics, 45 empty bands, spin-polarised): 23 s on 16 vCPUs (AMD EPYC).", "Together these used 23 vCPU-minutes."]}}